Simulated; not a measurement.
{"formula": "C24H16Cl2Cu2N2O2", "space_group": "P-1", "property": "effective masses", "method": {"name": "r²SCAN+rVV10 without spin–orbit coupling or phonons, as the bare bands' conductivity masses, averaged over each edge's carriers at 300 K", "program": "The DFT code and BoltzTraP2 26.3.1"}, "notes": ["A carrier's mass is the harmonic mean over directions.", "The distance to the next band is the least at one k-point, among the states within 0.1 eV of the edge.", "A density-of-states mass gives the effective density of states at 300 K, and can lie under the conductivity mass where a band isn't parabolic.", "Values are capped at 50 mₑ. A heavier mass is only rough, and the interpolation's noise can make it far too light.", "Coordinates of k are in the reciprocal axes of the conventional cell.", "The remaining notes are on the crystal's structure and ground state.", "r²SCAN binds monovalent Cu in halides too weakly against divalent Cu and the metal, by 0.3 to 0.5 eV for each Cu atom in our tests against measurement. So it makes the real CuCl, CuBr and CuI unstable, and halides with less Cu too stable.", "r²SCAN+rVV10 puts Cu's and Ag's filled d levels too high, so such a compound's gap is typically 0.6 to 1.1 eV too narrow, and can close."], "caution": "Some of these results are doubtful; see the notes after them.", "values": {"electron_mass_mₑ": 6.9, "electron_masses_by_direction_mₑ": {"at 3° from a": 3.7, "at 11° from the normal to the ab plane": 6.8, "at 10° from the normal to the ac plane": "over 50"}, "electron_mass_within_layers_mₑ": 6.9, "electron_density_of_states_mass_mₑ": 5.1, "effective_density_of_conduction_states_at_300_K_per_cm3": 2.9e+20, "conduction_bottom_at": "zone-boundary point k = (0.5, 0, 0.5)", "distance_to_the_next_conduction_band_eV": 0.96, "hole_mass_mₑ": 9.4, "hole_masses_by_direction_mₑ": {"at 11° from a": 4.7, "at 7° from b": 9.6, "normal to the ab plane": "over 50"}, "hole_mass_within_layers_mₑ": 6.3, "hole_density_of_states_mass_mₑ": 8.7, "effective_density_of_valence_states_at_300_K_per_cm3": 6.4e+20, "valence_top_at": "near k = (0.06, 0.44, 0.45)", "distance_to_the_next_valence_band_eV": 0.0}, "structure": {"cell": {"a": 3.651, "b": 11.384, "c": 11.663, "alpha": 88.76, "beta": 80.56, "gamma": 86.59}, "sites": [["N", "2i", 0.044, 0.2911, 0.1251], ["H", "2i", 0.1104, 0.4172, 0.6368], ["H", "2i", 0.1476, 0.9464, 0.1917], ["H", "2i", 0.1794, 0.238, 0.7538], ["H", "2i", 0.1954, 0.9359, 0.5452], ["H", "2i", 0.2623, 0.573, 0.7688], ["H", "2i", 0.39, 0.4231, 0.4286], ["H", "2i", 0.4747, 0.7916, 0.0653], ["H", "2i", 0.4798, 0.9413, 0.3386], ["Cu", "2i", 0.1553, 0.3894, 0.9884], ["C", "2i", 0.1161, 0.1787, 0.147], ["C", "2i", 0.1613, 0.6639, 0.7739], ["C", "2i", 0.2073, 0.7512, 0.6922], ["C", "2i", 0.2662, 0.3406, 0.5965], ["C", "2i", 0.3055, 0.9701, 0.1084], ["C", "2i", 0.3026, 0.2385, 0.6627], ["C", "2i", 0.3131, 0.0887, 0.0727], ["C", "2i", 0.3482, 0.8587, 0.5055], ["C", "2i", 0.381, 0.7562, 0.5721], ["C", "2i", 0.4218, 0.3436, 0.48], ["C", "2i", 0.4894, 0.8829, 0.037], ["C", "2i", 0.5066, 0.861, 0.389], ["O", "2i", 0.0308, 0.8517, 0.7427], ["Cl", "2i", 0.2892, 0.5774, 0.1262]], "relaxed_in": "r²SCAN+rVV10", "starting_structure": "a measured one from the Crystallography Open Database"}, "ground_state": {"method": "r²SCAN+rVV10", "program": "dft", "energy_above_hull_meV_per_atom": 236, "magnetic_order": "none"}, "notes_on_the_results": {"notes": ["Electrons, whose edge lies at the zone-boundary point k = (0.5, 0, 0.5): 3.72 mₑ at 3° from a, 6.82 at 11° from the normal to the ab plane and 55 at 10° from the normal to the ac plane, with a harmonic mean of 6.92. Within the layers the mass runs from 3.72 mₑ along a to 45.2 normal to the ac plane, with a harmonic mean of 6.88. Their density-of-states mass, with all bands and valleys, is 5.09 mₑ. At the edge's own wavevector, the next band lies 1.10 eV higher. Among the states within 0.1 eV of the edge, that vertical distance falls to about 0.96 eV.", "Holes, whose edge lies at a point near k = (0.06, 0.44, 0.45): 4.70 mₑ at 11° from a, 9.59 at 7° from b and 350 normal to the ab plane, with a harmonic mean of 9.38. Within the layers the mass runs from 4.70 mₑ at 11° from a to 9.59 at 7° from b, with a harmonic mean of 6.31. Their density-of-states mass, with all bands and valleys, is 8.71 mₑ. At the edge's own wavevector, the next band lies 0.11 eV lower. Among the states within 0.1 eV of the edge, that vertical distance falls to zero.", "HSE06 puts the valence top at zone-boundary point k = (0, 0.5, 0.5), so the holes' masses may differ from these.", "The gap of these bands, 0.94 eV, is well under HSE06's with spin–orbit coupling, 1.95, so their edges may be other states than the real ones, or have other shapes."], "on_the_method": {"known_error": "We have no test on bands as narrow as its electrons' and holes', whose masses depend strongly on the functional, and whose real carriers often hop as small polarons."}}, "run_times": {"this_property": ["r²SCAN+rVV10 single point with band energies, 6 runs (48 atoms, 56 k-points): from 16 s (bands at 1 k-point) to 52 s (bands at 296 k-points) on 16 vCPUs (AMD EPYC), summing to 3.2 min.", "BoltzTraP2, band interpolation and Boltzmann transport (48 atoms, 5 bands, 371 irreducible k-points): 7 s on 4 vCPUs (AMD EPYC).", "Together these used 51 vCPU-minutes."]}}